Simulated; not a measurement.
{"guest": "Si", "face": "Ru(0001)", "about": "Si on the face and between the atoms under it. That bears on whether it gathers at the face of a growing film of Ru, or is buried in it. The face was cut from the crystal with a = 2.71, c = 4.28 Å.", "coverage": "1 Si atom in the cell, or 1.7 on each nm²", "method": "Plane-wave PAW DFT in VASP 6.6.1, with its usual datasets at 450 eV. rev-vdW-DF2 made the structures, from the proposals of the learned potential PET-MAD. RPBE, BEEF-vdW and r²SCAN+rVV10 are single points on those, with all lengths scaled to each one's own lattice. The face is an ideal one, in a small cell with no other defect, and energies are electronic unless they say otherwise. The slab is Ru54, 10.6 Å thick with its lowest 18 atoms held, in a cell of 0.57 nm² by 24.2 Å. Its k-mesh is 3×3 for structures and 4×4 shifted for energies, which are extrapolated from a Gaussian smearing of 0.2 eV, and have a dipole correction. The slab's runs have no spin, and each state was tested for a magnet from one start in rev-vdW-DF2. Against rev-vdW-DF2's, lengths are +0.9% in RPBE, +0.8% in BEEF-vdW, -0.3% in r²SCAN+rVV10. A depth is measured from the surface that a ball of radius 4 Å traces as it rolls over the film's nuclei. An atom is on the face where that is negative, shallow down to 2.15 Å, and deep from there to 4.3 Å.", "search": "PET-MAD relaxed 51 starts of the atom, on the face and under it, and found 6 minima that leave the other atoms on their sites. DFT relaxed the lowest few of each zone, and also started in up to three shallow holes where PET-MAD has no minimum. A zone's state is the lowest that ended there. Any structure in which whole planes of the film had slid was set aside, even if lower, since these values are for the unfaulted film.", "known_errors": ["Our check against measurements, mostly quoted ones, had only lone atoms in pure metals, with no halogen and only two on a lattice site. It added the interstitials' zero-point energies. For the deepest H's energy against the enthalpy of solution in the bulk, in 14 cases (H), rev-vdW-DF2 was off by a mean 0.11 eV (24% of their mean size), and by 21% in the changes between them, which met our mark. The first figure is 42% in RPBE, 52% in BEEF-vdW and 23% in r²SCAN+rVV10. For the face's state against the deepest, beside the enthalpy of segregation, in 15 cases (C, S, Si and H), rev-vdW-DF2 was off by a mean 0.29 eV (23% of their mean size), and by 56% in the changes between them, which missed our mark. The first figure is 25% in RPBE, 25% in BEEF-vdW and 30% in r²SCAN+rVV10. Those on a lattice site were off by 0.70 eV (50%) and 0.75 eV (79%), against measurements that we had marked beforehand as weak.", "In random samples, the differences between a case's states and tops moved by a mean 0.01 eV (1% of their mean size) and at most 0.10 eV, in 174 cases, with two more k-points each way in rev-vdW-DF2. Lone atoms' formation energies then moved by a mean 0.01 eV (1% of their mean size) and at most 0.14 eV, in 171 cases. The Bader charges' grid wasn't tested.", "Our DFT code, a second code with its own datasets, differed on the energies between states and tops by a mean 0.02 eV (1% of their mean size) and at most 0.14 eV, in 122 cases, and in r²SCAN+rVV10 by a mean 0.02 eV (1% of their mean size) and at most 0.15 eV, in 122 cases. It didn't repeat the formation energies.", "On lattice sites, a larger slab moved those differences in rev-vdW-DF2 by a mean 0.11 eV (13% of their mean size) and at most 0.53 eV, in 18 cases, and the formation energies by a mean 0.09 eV (5% of their mean size) and at most 0.59 eV, in 20 cases.", "Between the atoms, a larger slab moved those differences in rev-vdW-DF2 by a mean 0.08 eV (4% of their mean size) and at most 0.37 eV, in 9 cases, and the formation energies by a mean 0.05 eV (4% of their mean size) and at most 0.20 eV, in 9 cases.", "With three times the starts, on the same potential, 1 of 119 states and 1 of 15 tops were new or over 0.05 eV lower."], "states": {"on the face": {"formation_energy_eV": {"from": "solid Si", "rev-vdW-DF2": -0.99, "RPBE": -0.88, "BEEF-vdW": -0.86, "r²SCAN+rVV10": -1.03, "range": "0.17 eV, 18% of their mean size", "signs": "agree"}, "in_rev-vdW-DF2": {"depth_Å": -2.05, "height_over_the_clean_face's_outermost_atoms_Å": 1.73, "nearest_neighbours_Å": {"Ru": [2.36, 2.36, 2.36]}, "bader_charge_e": 0.5, "largest_move_of_a_film_atom_Å": 0.09, "strain_energy_of_the_film_without_its_guests_on_the_structures_mesh_eV": 0.15, "wavenumbers_cm-1": "205 207 333", "it_and_its_neighbours_Å": "Si 0.00 0.00 1.73; Ru 0.00 1.65 0.04; Ru 1.43 -0.82 0.04; Ru -1.43 -0.82 0.04"}}, "shallow": "No minimum was found that leaves the other atoms on their sites. DFT's starts there ended 4 with one of the film's atoms moved by over 1.5 Å. The lowest structure at that depth, with one of the film's atoms moved by over 1.5 Å, lies +0.90 eV from the state on the face, in rev-vdW-DF2 on the structures' mesh.", "deep": "No minimum was found that leaves the other atoms on their sites. DFT's starts there ended 2 with one of the film's atoms moved by over 1.5 Å."}, "run_times": ["rev-vdW-DF2 single points on a crystal at several volumes in VASP, 2 runs (2 atoms): 370 to 395 s each on 16 vCPUs (AMD EPYC).", "RPBE single points on a crystal at several volumes in VASP, 2 runs (2 atoms): 23 to 45 s each on 16 vCPUs (AMD EPYC).", "BEEF-vdW single points on a crystal at several volumes in VASP, 2 runs (2 atoms): 384 to 395 s each on 16 vCPUs (AMD EPYC).", "r²SCAN+rVV10 single points on a crystal at several volumes in VASP, 2 runs (2 atoms): 132 to 367 s each on 16 vCPUs (AMD EPYC).", "a search with the learned potential PET-MAD, 3 runs (54 to 55 atoms): 44 to 126 s each on 16 vCPUs (AMD EPYC).", "rev-vdW-DF2 relaxation of a slab in VASP, with the learned potential PET-MAD choosing the steps, 10 runs (54 to 55 atoms): 950 to 3,911 s each on 16 vCPUs (AMD EPYC, Intel Xeon).", "rev-vdW-DF2 single point on a slab in VASP, with Bader's charges by critic2, 2 runs (54 to 55 atoms): 633 to 953 s each on 16 vCPUs (AMD EPYC).", "RPBE, BEEF-vdW and r²SCAN+rVV10 single points on a slab in VASP, 2 runs (54 to 55 atoms): 3,623 to 4,370 s each on 16 vCPUs (AMD EPYC, Intel Xeon).", "rev-vdW-DF2 test for spin in VASP (54 atoms): 2,623 s on 16 vCPUs (AMD EPYC).", "rev-vdW-DF2 test for spin, force constants of a guest, and single point without it in VASP (55 atoms): 2,957 s on 16 vCPUs (AMD EPYC)."]}